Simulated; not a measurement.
{"formula": "Y6Ni2Al", "space_group": "Immm", "property": "Bader charges", "method": {"name": "r²SCAN, with Bader's analysis of the density", "program": "our DFT code", "known_error": "In our tests on over 100 crystals, our DFT code's and VASP's mean charges of an element differed by 0.01 e in the median, and by about 0.3 e at most, in perchlorates, where our DFT code's match a calculation with all the electrons."}, "notes": ["Sites are numbered by element in the order of the structure's list, and are given only where an element's atoms differ by 0.05 e or more.", "A Bader charge is not an oxidation state: in a salt it's usually smaller, and in an alloy it also counts how the atoms share the space.", "Our own script averages the atoms' charges, and gives any maximum of the density on a bond between two like atoms of a non-metal or metalloid to those atoms.", "Electrons between the atoms, as in an electride, count as an atom's unless the density has a maximum there."], "structure": {"cell": {"a": 9.366, "b": 9.66, "c": 9.99}, "sites": [["Y", "8l", 0, 0.3029, 0.2347], ["Y", "8m", 0.1923, 0, 0.1739], ["Y", "8n", 0.2849, 0.3193, 0], ["Ni", "4g", 0, 0.1543, 0], ["Ni", "4i", 0, 0, 0.3819], ["Al", "2b", 0, 0.5, 0.5], ["Al", "2d", 0.5, 0, 0.5]], "relaxed_in": "r²SCAN", "starting_structure": "a calculated one from the Alexandria database"}, "values": {"mean_charges_e": {"Y": 1.08, "Ni": -2.06, "Al": -2.37}, "charges_of_unlike_sites_e": {"Y1": 0.76, "Y2": 1.23, "Y3": 1.25, "Al1": -2.52, "Al2": -2.21}, "mean_basin_volumes_Å3": {"Y": 21.7, "Ni": 27.4, "Al": 41.2}}, "ground_state": {"method": "r²SCAN", "program": "our DFT code", "energy_above_hull_meV_per_atom": 0, "magnetic_order": "none"}, "run_times": {"this_property": ["Our DFT code, r²SCAN single point with Bader charges (18 atoms, 6×6×6 k-mesh): 27 s on 16 vCPUs (AMD EPYC)."]}}